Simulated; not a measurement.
{"reaction": "[Al(NEt2)3]2 → 2 Al(NEt2)3", "what": "Splitting the dimer of tris(diethylamido)aluminium, in the gas", "ligands": {"NEt2": "diethylamido"}, "about": "Each species is calculated as one uncharged molecule in vacuum, in its lowest form found, whatever its form in a real solid, liquid or vapour. Molecules are chosen to fill series, and some have never been made.", "series": ["Splitting the dimer of M(NEt2)3, in the gas", "Splitting the dimer of AlZ3, in the gas"], "method": {"program": "The DFT code, in Gaussian basis sets, with all electrons and scalar relativity (X2C).", "structures": "Shapes, conformers and spins were searched with the learned potential OrbMol-v2. The lowest few of each spin were then relaxed in PBE0-D3(BJ), which also gave the harmonic vibrations. That used x2c-TZVPPall on C and H, and the energies' basis on other atoms.", "energies": "Single points on those structures, each with a search for lower electronic states, in x2c-TZVPPall (quadruple zeta from K on) with added diffuse functions, and with no counterpoise correction. Open shells are unrestricted, and so is a singlet where that lowers it. Each species has the spin that is lowest in ωB97M-V, which is the main method. ωB97M(2) is a double hybrid.", "thermal_terms": "An ideal gas at 1 bar, of rigid rotors with PBE0-D3(BJ)'s unscaled harmonic vibrations. The entropy of modes under about 100 cm⁻¹ is damped by Grimme's formula. Only one conformer counts, so entropies and free energies of floppy molecules are rough. All the methods share these terms, and the spin–orbit shift.", "charges_and_bond_orders": "Intrinsic charges and spin populations come from the DFT code's own form of intrinsic atomic orbitals, and bond orders are Wiberg–Mayer indices in similar orbitals.", "spin_orbit_coupling": "Only degenerate radicals' first-order lowering is counted, from their PBE0 orbitals, or for a free atom from the DFT code's built-in PBE atom."}, "check_against_measurements": "This reaction counts as unchecked, as the check had too few cases like it. On 20 measured enthalpies of splitting dimers (halides of Li, Na, K, Al, Ga, In, Sn and Fe, and Al2Me6), ωB97M-V is off by a mean of 5 kJ/mol (3.1%), and passes the marks that were set beforehand.", "check_of_the_search": "Of 139 random reactions that were searched again, with 2.5 times the effort and other random starts, 0 of 263 species and 2 of 32 saddles came out over 4 kJ/mol lower. The largest fall in a barrier was 41 kJ/mol (13%). The reaction enthalpies moved by a mean of 0.1 kJ/mol (0.04%). That leaves out 1 whose repeat hadn't ended.", "products_less_reactants": {"enthalpy_at_298_K_kJ_per_mol": {"ωB97M-V": 199.4, "PBE0-D3(BJ)": 189.4, "r²SCAN-D4": 181.1, "ωB97M(2)": 189.0}, "agreement": "The 4 values agree on its sign. They span 18 kJ/mol, or 9% of ωB97M-V's.", "its_parts_kJ_per_mol": {"ωB97M-V electronic energy": 211.6, "spin–orbit shift": 0.0, "PBE0-D3(BJ) zero-point energy": -17.8, "heating to 298 K": 5.7}, "PBE0-D3(BJ)_entropy_at_298_K_J_per_mol_K": 277, "ωB97M-V_Gibbs_energy_at_1_bar_kJ_per_mol": {"298 K": 117, "500 K": 65, "700 K": 16}, "D3(BJ)_dispersion's_part_of_PBE0's_value_kJ_per_mol": 89.8}, "ceilings_on_the_rate": {"method": "A rough ceiling, as no path was searched: the equilibrium constant, times the rate at which the two products would rejoin if every collision of hard spheres 5 Å across did so, and at most kT/h. A barrier to rejoining, a change of spin or the need to line up makes the real rate lower, perhaps by powers of ten. It's the forward rate alone, in the high-pressure limit, so a small molecule at a reactor's pressure can be far slower, and a surface far faster. The rates aren't checked against measurements, and an error of 10 kJ/mol changes one 8-fold at 300 °C. The methods share their entropies, whose error can be tenfold too, and isn't in the spread.", "200 °C": {"log10_of_the_rate_per_s": {"ωB97M-V": 1.3, "PBE0-D3(BJ)": 2.4, "r²SCAN-D4": 3.4, "ωB97M(2)": 2.5}, "spread_across_methods_in_powers_of_ten": 2.0, "in_ωB97M-V": {"set_by": "the products' parting", "ΔH_kJ_per_mol": 197, "log10_of_the_prefactor_of_exp(−ΔH/RT)_per_s": 23.1}}, "300 °C": {"log10_of_the_rate_per_s": {"ωB97M-V": 4.9, "PBE0-D3(BJ)": 5.9, "r²SCAN-D4": 6.6, "ωB97M(2)": 5.9}, "spread_across_methods_in_powers_of_ten": 1.7, "in_ωB97M-V": {"set_by": "the products' parting", "ΔH_kJ_per_mol": 196, "log10_of_the_prefactor_of_exp(−ΔH/RT)_per_s": 22.8}}, "400 °C": {"log10_of_the_rate_per_s": {"ωB97M-V": 7.4, "PBE0-D3(BJ)": 8.2, "r²SCAN-D4": 8.9, "ωB97M(2)": 8.2}, "spread_across_methods_in_powers_of_ten": 1.4, "in_ωB97M-V": {"set_by": "the products' parting", "ΔH_kJ_per_mol": 194, "log10_of_the_prefactor_of_exp(−ΔH/RT)_per_s": 22.5}}}, "species": [{"species": "[Al(NEt2)3]2", "name": "tris(diethylamido)aluminium dimer", "formula": "C24H60Al2N6", "spin": "singlet", "starts_relaxed": {"by the learned potential": 108, "by DFT, until clearly higher": 3}, "in_PBE0-D3(BJ)": {"bonds_to_the_centre": [{"ligand": "NEt2", "count": 3, "distances_Å": {"Al–N": 1.823}, "bond_order": 0.74, "relaxed_force_constant_N_per_m": 299, "ligand's_intrinsic_charge_e": -0.43}, {"ligand": "NEt2", "count": 2, "binds": "bridging", "distances_Å": {"Al–N": [1.977, 1.984]}, "sum_of_those_bonds'_orders": 1.0, "ligand's_intrinsic_charge_e": -0.26}, {"ligand": "NEt2", "count": 1, "distances_Å": {"Al–N": 1.812}, "bond_order": 0.77, "relaxed_force_constant_N_per_m": 316, "ligand's_intrinsic_charge_e": -0.43}], "angles_degrees": {"N–Al–N": [89, 110, 112, 114, 116]}, "distance_between_the_centres_Å": 2.799, "bond_order_between_the_centres": 0.06, "centre's_charge_e": {"intrinsic": 1.12, "Bader": 2.46}, "dipole_moment_D": 0.43, "highest_filled_level_eV": -5.5, "orbital_gap_eV": 5.24, "zero_point_energy_kJ_per_mol": 2211.8, "entropy_at_298_K_J_per_mol_K": 1017, "strongest_harmonic_infrared_bands_[cm⁻¹,km/mol]": [[645, 241], [1057, 270], [1225, 222], [2937, 237], [3118, 259]], "atoms_Å": "Al 0.000 0.000 0.000; C -0.596 -3.769 -1.269; C -0.750 -2.285 -1.580; N 0.309 -1.416 -1.107; C 1.377 -1.232 -2.070; C 2.350 -2.392 -2.241; H 0.291 -4.193 -1.738; H -0.510 -3.939 -0.195; H -1.465 -4.326 -1.629; H -1.709 -1.954 -1.165; H -0.861 -2.168 -2.671; H 1.954 -0.343 -1.789; H 0.956 -0.993 -3.062; H 3.193 -2.091 -2.868; H 2.739 -2.725 -1.278; H 1.875 -3.247 -2.724; C 3.849 -0.560 1.872; C 2.757 -0.509 0.822; N 1.559 0.276 1.195; C 1.922 1.696 1.406; C 2.564 2.371 0.209; H 3.474 -0.995 2.799; H 4.667 -1.188 1.512; H 4.268 0.424 2.088; H 3.176 -0.112 -0.105; H 2.429 -1.519 0.590; H 1.021 2.230 1.702; H 2.594 1.780 2.263; H 1.969 2.219 -0.693; H 3.574 2.005 0.025; H 2.636 3.445 0.392; C -0.021 2.108 -3.222; C -0.932 1.343 -2.271; N -0.599 1.484 -0.865; C -0.713 2.842 -0.380; C -2.058 3.519 -0.616; H 1.018 1.796 -3.095; H -0.307 1.922 -4.260; H -0.070 3.186 -3.056; H -0.888 0.282 -2.526; H -1.971 1.647 -2.461; H -0.523 2.851 0.696; H 0.066 3.491 -0.810; H -2.066 4.501 -0.137; H -2.878 2.931 -0.203; H -2.258 3.674 -1.677; Al 0.524 -0.456 2.711; C -1.431 2.244 4.888; C -0.742 0.884 4.937; N 0.416 0.732 4.083; C 1.669 1.053 4.735; C 1.929 2.529 5.014; H -1.740 2.484 3.870; H -0.774 3.044 5.227; H -2.322 2.247 5.523; H -0.460 0.669 5.980; H -1.488 0.120 4.687; H 1.757 0.506 5.689; H 2.492 0.675 4.116; H 2.953 2.673 5.367; H 1.262 2.915 5.785; H 1.785 3.128 4.113; C -3.329 0.445 0.924; C -2.120 0.515 1.838; N -1.089 -0.511 1.571; C -1.680 -1.865 1.594; C -2.331 -2.245 2.909; H -3.028 0.473 -0.124; H -3.977 1.302 1.113; H -3.923 -0.453 1.098; H -2.456 0.446 2.875; H -1.651 1.495 1.743; H -0.886 -2.573 1.370; H -2.413 -1.964 0.790; H -1.618 -2.175 3.732; H -3.196 -1.621 3.140; H -2.680 -3.278 2.859; C 2.580 -2.732 5.095; C 1.168 -2.431 4.610; N 1.060 -2.117 3.200; C 1.436 -3.196 2.312; C 0.753 -4.531 2.579; H 3.014 -3.587 4.573; H 2.578 -2.965 6.163; H 3.237 -1.874 4.938; H 0.521 -3.280 4.876; H 0.780 -1.580 5.175; H 2.525 -3.367 2.318; H 1.197 -2.900 1.286; H 1.012 -5.245 1.795; H 1.059 -4.966 3.532; H -0.334 -4.425 2.599"}}, {"species": "Al(NEt2)3", "name": "tris(diethylamido)aluminium", "formula": "C12H30AlN3", "spin": "singlet", "starts_relaxed": {"by the learned potential": 48, "by DFT, until clearly higher": 2}, "in_PBE0-D3(BJ)": {"bonds_to_the_centre": [{"ligand": "NEt2", "count": 3, "distances_Å": {"Al–N": 1.786}, "bond_order": 0.85, "relaxed_force_constant_N_per_m": 357, "ligand's_intrinsic_charge_e": -0.37}], "angles_degrees": {"N–Al–N": [115, 119, 126]}, "centre's_charge_e": {"intrinsic": 1.12, "Bader": 2.43}, "dipole_moment_D": 0.24, "highest_filled_level_eV": -5.81, "orbital_gap_eV": 5.57, "zero_point_energy_kJ_per_mol": 1097.0, "entropy_at_298_K_J_per_mol_K": 647, "strongest_harmonic_infrared_bands_[cm⁻¹,km/mol]": [[1204, 264], [1244, 205], [2955, 242], [2965, 246], [3116, 192]], "atoms_Å": "Al 0.000 0.000 0.000; C -2.663 -0.309 -1.726; C -2.823 0.516 -0.466; N -1.564 0.846 0.161; C -1.652 1.972 1.069; C -2.452 1.701 2.336; H -2.055 0.224 -2.462; H -3.637 -0.514 -2.175; H -2.181 -1.266 -1.523; H -3.343 1.452 -0.719; H -3.498 -0.017 0.223; H -0.639 2.272 1.354; H -2.094 2.835 0.547; H -2.464 2.583 2.979; H -2.014 0.872 2.897; H -3.488 1.442 2.109; C 0.936 2.763 -1.319; C 1.746 2.310 -0.121; N 1.510 0.928 0.235; C 2.610 0.325 0.959; C 2.815 0.877 2.363; H 1.154 3.805 -1.560; H 1.175 2.153 -2.195; H -0.136 2.679 -1.131; H 1.548 2.994 0.720; H 2.814 2.431 -0.353; H 2.434 -0.753 1.027; H 3.543 0.451 0.388; H 1.916 0.732 2.968; H 3.037 1.946 2.345; H 3.647 0.373 2.860; C 0.936 -2.660 -2.532; C 1.331 -2.175 -1.144; N 0.218 -1.744 -0.320; C -0.646 -2.828 0.086; C -1.510 -2.486 1.283; H 0.417 -1.870 -3.081; H 0.273 -3.525 -2.483; H 1.819 -2.951 -3.105; H 1.881 -2.978 -0.629; H 2.030 -1.340 -1.249; H -1.298 -3.166 -0.734; H -0.020 -3.696 0.339; H -2.127 -3.340 1.567; H -0.890 -2.214 2.142; H -2.177 -1.648 1.073"}}], "notes_on_the_results": {"remarks": ["The dimer is bridged by 2 NEt2."]}, "run_times": ["search over shapes, conformers and spins, with the learned potential OrbMol-v2, 2 runs (46 to 92 atoms): 903 to 5,445 s each on 4 vCPUs (AMD EPYC).", "PBE0-D3(BJ) relaxations and vibrations, in the DFT code (92 atoms): 172 s on one H200.", "single points in four functionals, with PBE0's charges and bond orders, in the DFT code (92 atoms): 72 s on one H200.", "PBE0-D3(BJ) relaxations and vibrations, in the DFT code (46 atoms): 680 s on 16 vCPUs (AMD EPYC).", "single points in four functionals, with PBE0's charges and bond orders, in the DFT code (46 atoms): 278 s on 16 vCPUs (AMD EPYC)."]}